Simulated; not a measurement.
{"formula": "CaCrOTe2", "space_group": "C2/m", "property": "altermagnetism and spin splitting", "method": {"name": "r²SCAN", "program": "dft", "known_error": "Its classing of a given order agreed with a second analysis for all 137 antiferromagnets in our tests, so it is as sure as the calculated order and structure."}, "notes": ["These values belong to the calculated collinear order, which may well not be the real one, and another order would have others.", "The values leave out spin–orbit coupling.", "The remaining notes are on the crystal's structure and ground state.", "r²SCAN can give a metal moments that are too large, or that the real one lacks, and can choose the wrong order."], "structure": {"cell": {"a": 12.191, "b": 3.821, "c": 9.328, "beta": 92.49}, "sites": [["Ca", "4i", 0.2154, 0, 0.3578], ["Cr", "2a", 0, 0, 0], ["Cr", "2d", 0, 0.5, 0.5], ["O", "4i", 0.3457, 0, 0.5421], ["Te", "4i", 0.0564, 0, 0.7147], ["Te", "4i", 0.3499, 0, 0.9348]], "relaxed_in": "r²SCAN", "starting_structure": "a calculated one, made by putting other elements into a structure from the Materials Project or the Crystallography Open Database and relaxing it with the learned potential PET-OMat"}, "values": {"is_altermagnet": false, "largest_spin_moment_within_a_sphere_μB": 3.07}, "ground_state": {"method": "r²SCAN", "program": "dft", "energy_above_hull_meV_per_atom": 204, "magnetic_order": "antiferromagnetic"}, "notes_on_the_results": {"notes": ["In the calculated order, spins are parallel out to 5.04 Å, and opposed in all of the Cr1–Cr1 pairs at 6.39 Å and in all of the Cr2–Cr2 pairs at 6.39 Å. An element's sites are numbered as they come in the structure. The real crystal's pattern can be another.", "It isn't an altermagnet, since a translation takes one spin's atoms to the other's, which makes the two spins' bands the same at every k-point. None of the orders that were searched is one."]}}